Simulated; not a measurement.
{"formula": "CoCO3", "space_group": "R-3c", "property": "the elastic constants, and the bulk, shear and Young's moduli", "method": {"name": "small strains, starting from the crystal as relaxed in PBE", "program": "our DFT code", "run_in": "PBE", "as_run": ["Our DFT code strained the relaxed crystal, in PBE."], "by_quantity": ["bulk modulus: PBE, Hill's mean"], "in_general": "The cell is strained slightly along each independent direction, its atoms are relaxed, and the elastic constants are read from the stresses, in the ground state's own method and magnetic order. The moduli are Hill's means for a dense polycrystal at 0 K. They say how a perfect crystal gives at first, and nothing of when it yields or breaks. Our DFT code, VASP or ABINIT gives the forces and stresses, and our own scripts fit the constants to them. Outside our DFT code they also relax the atoms, and they correct VASP's stress for its cutoff."}, "notes": ["Our DFT code strained the relaxed crystal, in PBE."], "structure": {"cell": {"a": 4.69, "c": 15.039}, "sites": [["Co", "6b", 0, 0, 0], ["C", "6a", 0, 0, 0.25], ["O", "18e", 0.2762, 0, 0.25]], "relaxed_in": "PBE", "starting_structure": "a measured one from the Crystallography Open Database"}, "values": {"bulk_modulus_in_GPa": 116, "shear_modulus_in_GPa": 50, "Young's_modulus_in_GPa": 132}, "notes_on_the_results": {"notes": ["Elastic constants in GPa (atoms relaxed under strains of about 1%, x along a and y in the plane of a and b): C₁₁ = 222, C₁₂ = 106, C₁₃ = 70.2, C₃₃ = 143, C₄₄ = 43.2, C₁₄ = 8.6.", "A polycrystal, by Hill's mean: bulk modulus 116 GPa, shear modulus 50.3 GPa, Young's modulus 132 GPa, Poisson's ratio 0.31."]}, "run_times": {"this_calculation": ["Our DFT code, PBE relaxation in a fixed cell for the elastic constants, 5 runs (10 atoms, 675 k-points, spin-polarised): from 27 s (3 steps) to 1.7 min (4 steps) on 16 vCPUs, summing to 5.5 min."]}}